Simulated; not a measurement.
{"material": "amorphous Ba₀.₇Zr₀.₃O₁.₃ on GaN", "family": "amorphous insulators on GaN and silicon carbide", "design": {"channel": "GaN", "host": "Ba", "guest": "Zr", "share": 0.3, "nitrogen": 0}, "what": "one periodic stack of amorphous Ba₀.₇Zr₀.₃O₁.₃ and GaN(0001), with two interfaces", "formula": "Ba30Ga120Zr13H18N120O65", "method": "Quenched from the melt with the learned potential PET-MAD, and partly relaxed in r²SCAN with the channel's inner planes held. The barriers use this stack's line-up, HSE06 edges for the channel, and dielectric-dependent PBE0 edges for the vibrating glass. The channel is two mirrored halves, whose backs are capped with hydrogen and face each other across a gap.", "check_against_measurements": {"summary": "Barriers for holes were compared with 18 photoemission values from three groups, mostly of simple oxides on GaN. A change of insulator within one group's values was 0.63 eV off, against 1.03 eV for predicting no change, but among the metal oxides alone it was hardly better than predicting no change. Barriers for electrons failed the same check (1.6 eV off, no better than no change), and oxynitrides, the interface's own dipole and the other properties are unchecked.", "properties": {"barrier for holes": {"bar": "missed, with an error in a change of 0.63 eV, where 0.5 was allowed and predicting no change gives 1.03", "least_change_taken_as_resolved": "0.65 eV"}}, "failed": {"barrier for electrons": "an error in a change of 1.63 eV, against a bar of 0.50 and 1.60 for predicting no change"}}, "known_limit": "Against 12 measured cases on GaN and SiC, ten of this method's conduction edges were within about 0.8 eV, as often high as low. MgO's was about 3 eV too low, and that of an oxide of Al and Ti 1.5 eV too high. So a change in the barrier for electrons between insulators was no better than predicting none.", "caveats": ["By our own rule, a cell is partly crystallised if its cations' strongest Bragg peak is over half a perfect crystal's. Glassy ones have 0.15 to 0.4 of it, and some lie between.", "The hybrid's gaps of these glasses can miss those of real films by about 2 eV either way. Silica's is 9.9 eV against a measured 8.9 (Afanas'ev and Stesmans, 2000), and MgO's barriers on GaN are 2.3 eV for holes and 0.1 for electrons, against a measured 1.2 and 2.8 (Supardan and colleagues, 2019)."], "quench_ps": 13.8, "partly_crystallised": false, "strongest_bragg_peak_of_the_cations": 0.2, "barriers_ev": {"electrons": 1.787, "holes": -0.059}, "r2scan_gap_at_one_k_point_ev": 1.203, "largest_force_left_ev_angstrom": 0.222, "structure_from_learned_potential": {"lattice_angstrom": [[9.567, 5.524, 0.0], [-9.567, 5.524, 0.0], [0.0, 0.0, 51.485]], "sites_fractional": [["Ga", 0.0007, 0.4957, 0.5472], ["Ga", 0.1671, 0.8306, 0.5459], ["Ga", 0.0113, 0.9994, 0.5457], ["Ga", 0.1689, 0.3312, 0.5495], ["Ga", 0.3307, 0.6647, 0.5375], ["Ga", 0.353, 0.1733, 0.5436], ["Ga", 0.5073, 0.5116, 0.5458], ["Ga", 0.6775, 0.8373, 0.5475], ["Ga", 0.4997, 0.0021, 0.5355], ["Ga", 0.6436, 0.3177, 0.5436], ["Ga", 0.8358, 0.6655, 0.5473], ["Ga", 0.8324, 0.1709, 0.547], ["N", 0.1643, 0.6648, 0.5318], ["N", 0.3307, 0.9977, 0.5312], ["N", 0.1783, 0.1696, 0.534], ["N", 0.3334, 0.4991, 0.5333], ["N", 0.5031, 0.8338, 0.5334], ["N", 0.4998, 0.3468, 0.5299], ["N", 0.6743, 0.6737, 0.5327], ["N", 0.8411, 0.0053, 0.5343], ["N", 0.6674, 0.1668, 0.5305], ["N", 0.8249, 0.4896, 0.5352], ["N", 0.0013, 0.8284, 0.5325], ["N", 0.0039, 0.3313, 0.5338], ["Ga", 0.1636, 0.6662, 0.4938], ["Ga", 0.3295, 0.9994, 0.4931], ["Ga", 0.1677, 0.1676, 0.4956], ["Ga", 0.3329, 0.4959, 0.4945], ["Ga", 0.5024, 0.8324, 0.4931], ["Ga", 0.5001, 0.3354, 0.4932], ["Ga", 0.6684, 0.6673, 0.4951], ["Ga", 0.8351, 0.0012, 0.4958], ["Ga", 0.6706, 0.17, 0.4929], ["Ga", 0.8325, 0.4995, 0.4959], ["Ga", 0.999, 0.8325, 0.4949], ["Ga", 0.0013, 0.3332, 0.4958], ["N", 0.0, 0.5, 0.4821], ["N", 0.1667, 0.8333, 0.4821], ["N", 0.0, 0.0, 0.4821], ["N", 0.1667, 0.3333, 0.4821], ["N", 0.3333, 0.6667, 0.4821], ["N", 0.3333, 0.1667, 0.4821], ["N", 0.5, 0.5, 0.4821], ["N", 0.6667, 0.8333, 0.4821], ["N", 0.5, 0.0, 0.4821], ["N", 0.6667, 0.3333, 0.4821], ["N", 0.8333, 0.6667, 0.4821], ["N", 0.8333, 0.1667, 0.4821], ["Ga", 0.0, 0.5, 0.4441], ["Ga", 0.1667, 0.8333, 0.4441], ["Ga", 0.0, 0.0, 0.4441], ["Ga", 0.1667, 0.3333, 0.4441], ["Ga", 0.3333, 0.6667, 0.4441], ["Ga", 0.3333, 0.1667, 0.4441], ["Ga", 0.5, 0.5, 0.4441], ["Ga", 0.6667, 0.8333, 0.4441], ["Ga", 0.5, 0.0, 0.4441], ["Ga", 0.6667, 0.3333, 0.4441], ["Ga", 0.8333, 0.6667, 0.4441], ["Ga", 0.8333, 0.1667, 0.4441], ["N", 0.1667, 0.6667, 0.4316], ["N", 0.3333, 1.0, 0.4316], ["N", 0.1667, 0.1667, 0.4316], ["N", 0.3333, 0.5, 0.4316], ["N", 0.5, 0.8333, 0.4316], ["N", 0.5, 0.3333, 0.4316], ["N", 0.6667, 0.6667, 0.4316], ["N", 0.8333, 1.0, 0.4316], ["N", 0.6667, 0.1667, 0.4316], ["N", 0.8333, 0.5, 0.4316], ["N", 0.0, 0.8333, 0.4316], ["N", 1.0, 0.3333, 0.4316], ["Ga", 0.1667, 0.6667, 0.3936], ["Ga", 0.3333, 1.0, 0.3936], ["Ga", 0.1667, 0.1667, 0.3936], ["Ga", 0.3333, 0.5, 0.3936], ["Ga", 0.5, 0.8333, 0.3936], ["Ga", 0.5, 0.3333, 0.3936], ["Ga", 0.6667, 0.6667, 0.3936], ["Ga", 0.8333, 1.0, 0.3936], ["Ga", 0.6667, 0.1667, 0.3936], ["Ga", 0.8333, 0.5, 0.3936], ["Ga", 0.0, 0.8333, 0.3936], ["Ga", 1.0, 0.3333, 0.3936], ["N", 0.0, 0.5, 0.3812], ["N", 0.1667, 0.8333, 0.3812], ["N", 0.0, 0.0, 0.3812], ["N", 0.1667, 0.3333, 0.3812], ["N", 0.3333, 0.6667, 0.3812], ["N", 0.3333, 0.1667, 0.3812], ["N", 0.5, 0.5, 0.3812], ["N", 0.6667, 0.8333, 0.3812], ["N", 0.5, 0.0, 0.3812], ["N", 0.6667, 0.3333, 0.3812], ["N", 0.8333, 0.6667, 0.3812], ["N", 0.8333, 0.1667, 0.3812], ["Ga", 0.0, 0.5, 0.3432], ["Ga", 0.1667, 0.8333, 0.3432], ["Ga", 0.0, 0.0, 0.3432], ["Ga", 0.1667, 0.3333, 0.3432], ["Ga", 0.3333, 0.6667, 0.3432], ["Ga", 0.3333, 0.1667, 0.3432], ["Ga", 0.5, 0.5, 0.3432], ["Ga", 0.6667, 0.8333, 0.3432], ["Ga", 0.5, 0.0, 0.3432], ["Ga", 0.6667, 0.3333, 0.3432], ["Ga", 0.8333, 0.6667, 0.3432], ["Ga", 0.8333, 0.1667, 0.3432], ["N", 0.1667, 0.6667, 0.3308], ["N", 0.3333, 1.0, 0.3308], ["N", 0.1667, 0.1667, 0.3308], ["N", 0.3333, 0.5, 0.3308], ["N", 0.5, 0.8333, 0.3308], ["N", 0.5, 0.3333, 0.3308], ["N", 0.6667, 0.6667, 0.3308], ["N", 0.8333, 1.0, 0.3308], ["N", 0.6667, 0.1667, 0.3308], ["N", 0.8333, 0.5, 0.3308], ["N", 0.0, 0.8333, 0.3308], ["N", 1.0, 0.3333, 0.3308], ["H", 0.3333, 1.0, 0.3109], ["H", 0.1667, 0.1667, 0.3109], ["H", 0.3333, 0.5, 0.3109], ["H", 0.5, 0.8333, 0.3109], ["H", 0.6667, 0.6667, 0.3109], ["H", 0.6667, 0.1667, 0.3109], ["H", 0.8333, 0.5, 0.3109], ["H", 0.0, 0.8333, 0.3109], ["H", 1.0, 0.3333, 0.3109], ["Ga", 0.0007, 0.5036, 0.9997], ["Ga", 0.1666, 0.8318, 0.9992], ["Ga", 0.9949, 0.9969, 0.9996], ["Ga", 0.1668, 0.3334, 0.0108], ["Ga", 0.3293, 0.6635, 0.9986], ["Ga", 0.3347, 0.1699, 0.9975], ["Ga", 0.5031, 0.4974, 0.9982], ["Ga", 0.6665, 0.8346, 0.9988], ["Ga", 0.4999, 0.9998, 0.9959], ["Ga", 0.6632, 0.3318, 0.9981], ["Ga", 0.8328, 0.6663, 0.011], ["Ga", 0.8347, 0.1656, 0.9988], ["N", 0.1665, 0.6665, 0.013], ["N", 0.3336, 0.002, 0.0106], ["N", 0.1643, 0.1629, 0.0125], ["N", 0.338, 0.5006, 0.0126], ["N", 0.4973, 0.8317, 0.0108], ["N", 0.499, 0.3322, 0.0124], ["N", 0.664, 0.6665, 0.0129], ["N", 0.8316, 0.9993, 0.0128], ["N", 0.6672, 0.1664, 0.0108], ["N", 0.8312, 0.4966, 0.0131], ["N", 0.0015, 0.835, 0.0135], ["N", 0.9988, 0.3355, 0.013], ["Ga", 0.1672, 0.667, 0.0502], ["Ga", 0.3348, 0.0007, 0.049], ["Ga", 0.1671, 0.1627, 0.0512], ["Ga", 0.3378, 0.5042, 0.0512], ["Ga", 0.4996, 0.8343, 0.0492], ["Ga", 0.4999, 0.333, 0.0498], ["Ga", 0.6628, 0.667, 0.0513], ["Ga", 0.8329, 0.9999, 0.0502], ["Ga", 0.6657, 0.1657, 0.0491], ["Ga", 0.8325, 0.4956, 0.0515], ["Ga", 0.004, 0.8368, 0.0516], ["Ga", 0.9961, 0.3331, 0.0514], ["N", 0.0, 0.5, 0.0629], ["N", 0.1667, 0.8333, 0.0629], ["N", 0.0, 0.0, 0.0629], ["N", 0.1667, 0.3333, 0.0629], ["N", 0.3333, 0.6667, 0.0629], ["N", 0.3333, 0.1667, 0.0629], ["N", 0.5, 0.5, 0.0629], ["N", 0.6667, 0.8333, 0.0629], ["N", 0.5, 0.0, 0.0629], ["N", 0.6667, 0.3333, 0.0629], ["N", 0.8333, 0.6667, 0.0629], ["N", 0.8333, 0.1667, 0.0629], ["Ga", 0.0, 0.5, 0.1009], ["Ga", 0.1667, 0.8333, 0.1009], ["Ga", 0.0, 0.0, 0.1009], ["Ga", 0.1667, 0.3333, 0.1009], ["Ga", 0.3333, 0.6667, 0.1009], ["Ga", 0.3333, 0.1667, 0.1009], ["Ga", 0.5, 0.5, 0.1009], ["Ga", 0.6667, 0.8333, 0.1009], ["Ga", 0.5, 0.0, 0.1009], ["Ga", 0.6667, 0.3333, 0.1009], ["Ga", 0.8333, 0.6667, 0.1009], ["Ga", 0.8333, 0.1667, 0.1009], ["N", 0.1667, 0.6667, 0.1133], ["N", 0.3333, 1.0, 0.1133], ["N", 0.1667, 0.1667, 0.1133], ["N", 0.3333, 0.5, 0.1133], ["N", 0.5, 0.8333, 0.1133], ["N", 0.5, 0.3333, 0.1133], ["N", 0.6667, 0.6667, 0.1133], ["N", 0.8333, 1.0, 0.1133], ["N", 0.6667, 0.1667, 0.1133], ["N", 0.8333, 0.5, 0.1133], ["N", 0.0, 0.8333, 0.1133], ["N", 1.0, 0.3333, 0.1133], ["Ga", 0.1667, 0.6667, 0.1513], ["Ga", 0.3333, 1.0, 0.1513], ["Ga", 0.1667, 0.1667, 0.1513], ["Ga", 0.3333, 0.5, 0.1513], ["Ga", 0.5, 0.8333, 0.1513], ["Ga", 0.5, 0.3333, 0.1513], ["Ga", 0.6667, 0.6667, 0.1513], ["Ga", 0.8333, 1.0, 0.1513], ["Ga", 0.6667, 0.1667, 0.1513], ["Ga", 0.8333, 0.5, 0.1513], ["Ga", 0.0, 0.8333, 0.1513], ["Ga", 1.0, 0.3333, 0.1513], ["N", 0.0, 0.5, 0.1638], ["N", 0.1667, 0.8333, 0.1638], ["N", 0.0, 0.0, 0.1638], ["N", 0.1667, 0.3333, 0.1638], ["N", 0.3333, 0.6667, 0.1638], ["N", 0.3333, 0.1667, 0.1638], ["N", 0.5, 0.5, 0.1638], ["N", 0.6667, 0.8333, 0.1638], ["N", 0.5, 0.0, 0.1638], ["N", 0.6667, 0.3333, 0.1638], ["N", 0.8333, 0.6667, 0.1638], ["N", 0.8333, 0.1667, 0.1638], ["Ga", 0.0, 0.5, 0.2018], ["Ga", 0.1667, 0.8333, 0.2018], ["Ga", 0.0, 0.0, 0.2018], ["Ga", 0.1667, 0.3333, 0.2018], ["Ga", 0.3333, 0.6667, 0.2018], ["Ga", 0.3333, 0.1667, 0.2018], ["Ga", 0.5, 0.5, 0.2018], ["Ga", 0.6667, 0.8333, 0.2018], ["Ga", 0.5, 0.0, 0.2018], ["Ga", 0.6667, 0.3333, 0.2018], ["Ga", 0.8333, 0.6667, 0.2018], ["Ga", 0.8333, 0.1667, 0.2018], ["N", 0.1667, 0.6667, 0.2142], ["N", 0.3333, 1.0, 0.2142], ["N", 0.1667, 0.1667, 0.2142], ["N", 0.3333, 0.5, 0.2142], ["N", 0.5, 0.8333, 0.2142], ["N", 0.5, 0.3333, 0.2142], ["N", 0.6667, 0.6667, 0.2142], ["N", 0.8333, 1.0, 0.2142], ["N", 0.6667, 0.1667, 0.2142], ["N", 0.8333, 0.5, 0.2142], ["N", 0.0, 0.8333, 0.2142], ["N", 1.0, 0.3333, 0.2142], ["H", 0.3333, 1.0, 0.234], ["H", 0.1667, 0.1667, 0.234], ["H", 0.3333, 0.5, 0.234], ["H", 0.5, 0.8333, 0.234], ["H", 0.6667, 0.6667, 0.234], ["H", 0.6667, 0.1667, 0.234], ["H", 0.8333, 0.5, 0.234], ["H", 0.0, 0.8333, 0.234], ["H", 1.0, 0.3333, 0.234], ["O", 0.9792, 0.168, 0.6615], ["Ba", 0.9248, 0.5687, 0.6801], ["O", 0.3539, 0.9792, 0.746], ["Ba", 0.8684, 0.0346, 0.8757], ["O", 0.5266, 0.528, 0.5809], ["O", 0.4733, 0.8169, 0.8149], ["O", 0.202, 0.0044, 0.6292], ["Ba", 0.5336, 0.0224, 0.7831], ["O", 0.9117, 0.9179, 0.7667], ["Zr", 0.1484, 0.6534, 0.9403], ["O", 0.8489, 0.6772, 0.5834], ["O", 0.8001, 0.591, 0.7947], ["O", 0.8711, 0.8348, 0.6237], ["O", 0.6155, 0.8431, 0.6924], ["Ba", 0.541, 0.9762, 0.5995], ["O", 0.4795, 0.1625, 0.9157], ["O", 0.0105, 0.1383, 0.9184], ["O", 0.3683, 0.3854, 0.9172], ["Ba", 0.924, 0.262, 0.8192], ["Zr", 0.488, 0.8167, 0.6611], ["O", 0.9887, 0.9814, 0.9644], ["O", 0.05, 0.5063, 0.8439], ["O", 0.1265, 0.4931, 0.9169], ["Ba", 0.1791, 0.5674, 0.6183], ["O", 0.7516, 0.4271, 0.8349], ["O", 0.7573, 0.6474, 0.6952], ["Ba", 0.7123, 0.7711, 0.8012], ["O", 0.6659, 0.8364, 0.5827], ["Zr", 0.9465, 0.5847, 0.8209], ["Zr", 0.5381, 0.8498, 0.8513], ["O", 0.8727, 0.171, 0.9643], ["O", 0.1039, 0.1614, 0.7295], ["Zr", 0.4997, 0.9939, 0.9218], ["O", 0.6996, 0.0364, 0.9176], ["O", 0.697, 0.0702, 0.8426], ["O", 0.1887, 0.8324, 0.5807], ["Zr", 0.6762, 0.683, 0.6078], ["Zr", 0.9813, 0.1173, 0.7604], ["Ba", 0.8778, 0.4325, 0.7534], ["O", 0.6583, 0.0385, 0.6447], ["O", 0.0443, 0.9919, 0.5804], ["Zr", 0.6057, 0.4044, 0.8037], ["O", 0.6924, 0.8006, 0.8529], ["Ba", 0.2827, 0.5657, 0.8112], ["O", 0.806, 0.2626, 0.6963], ["O", 0.5202, 0.5067, 0.963], ["O", 0.45, 0.2305, 0.8237], ["O", 0.3357, 0.6199, 0.671], ["Ba", 0.8307, 0.6653, 0.9497], ["Ba", 0.1213, 0.9029, 0.7326], ["O", 0.6617, 0.3535, 0.9632], ["Ba", 0.3794, 0.2991, 0.6058], ["Ba", 0.8799, 0.8931, 0.6716], ["O", 0.068, 0.7199, 0.6348], ["Ba", 0.1659, 0.3307, 0.9501], ["O", 0.6052, 0.3076, 0.7721], ["Zr", 0.8418, 0.9981, 0.9403], ["O", 0.9876, 0.5057, 0.9646], ["O", 0.3566, 0.8272, 0.6325], ["Ba", 0.1791, 0.0848, 0.8212], ["O", 0.0972, 0.8531, 0.684], ["O", 0.3733, 0.6499, 0.86], ["Ba", 0.2156, 0.3973, 0.8797], ["O", 0.6743, 0.4752, 0.9148], ["Zr", 0.2304, 0.8835, 0.6548], ["O", 0.2932, 0.6211, 0.9643], ["Zr", 0.8235, 0.2054, 0.6612], ["O", 0.8144, 0.8366, 0.9156], ["O", 0.1823, 0.3243, 0.5848], ["O", 0.6244, 0.5019, 0.6277], ["Zr", 0.504, 0.3454, 0.9365], ["O", 0.0764, 0.1938, 0.8474], ["Ba", 0.5301, 0.5364, 0.6727], ["O", 0.9062, 0.3824, 0.6415], ["O", 0.1377, 0.8066, 0.9646], ["O", 0.5653, 0.86, 0.7529], ["O", 0.1306, 0.2211, 0.7863], ["O", 0.4996, 0.2101, 0.5712], ["Ba", 0.4925, 0.671, 0.9307], ["O", 0.5032, 0.5069, 0.7943], ["Ba", 0.5778, 0.2042, 0.8623], ["Ba", 0.3621, 0.3134, 0.7538], ["O", 0.3305, 0.2011, 0.9627], ["O", 0.5768, 0.7299, 0.6361], ["O", 0.0178, 0.5089, 0.5816], ["O", 0.3945, 0.4937, 0.7225], ["O", 0.4695, 0.943, 0.8786], ["Ba", 0.8251, 0.3253, 0.9315], ["O", 0.3274, 0.8048, 0.9218], ["O", 0.0698, 0.5537, 0.719], ["O", 0.0226, 0.6943, 0.9159], ["O", 0.6867, 0.8346, 0.9637], ["O", 0.0179, 0.764, 0.8407], ["Ba", 0.1356, 0.3717, 0.6989], ["O", 0.5037, 0.002, 0.9606], ["O", 0.8477, 0.1876, 0.7667], ["O", 0.0428, 0.5431, 0.7917], ["Ba", 0.5915, 0.0459, 0.7177], ["Ba", 0.1714, 0.9958, 0.9317], ["Ba", 0.7878, 0.4151, 0.6025], ["O", 0.3909, 0.9132, 0.6818], ["Ba", 0.7978, 0.6611, 0.8789], ["O", 0.7868, 0.1744, 0.5808], ["Ba", 0.9455, 0.1117, 0.607], ["Ba", 0.6499, 0.7099, 0.7342], ["Zr", 0.045, 0.8418, 0.6047], ["Ba", 0.3275, 0.7145, 0.7223], ["Ba", 0.1876, 0.7209, 0.8748]]}, "structure_after_r2scan": {"lattice_angstrom": [[9.567, 5.524, 0.0], [-9.567, 5.524, 0.0], [0.0, 0.0, 51.485]], "sites_fractional": [["Ga", 0.9975, 0.4946, 0.5476], ["Ga", 0.1629, 0.8304, 0.5461], ["Ga", 0.0067, 0.9998, 0.5459], ["Ga", 0.1673, 0.3312, 0.5495], ["Ga", 0.3291, 0.6649, 0.5384], ["Ga", 0.3507, 0.1724, 0.544], ["Ga", 0.5056, 0.5099, 0.5458], ["Ga", 0.6736, 0.8359, 0.5468], ["Ga", 0.4982, 0.0033, 0.5367], ["Ga", 0.6424, 0.318, 0.5438], ["Ga", 0.8326, 0.6661, 0.5473], ["Ga", 0.8297, 0.1694, 0.5472], ["N", 0.1623, 0.6646, 0.5322], ["N", 0.3286, 0.997, 0.5314], ["N", 0.1763, 0.169, 0.5341], ["N", 0.3323, 0.4996, 0.5334], ["N", 0.5004, 0.8342, 0.5328], ["N", 0.4977, 0.3449, 0.5299], ["N", 0.6715, 0.6724, 0.5324], ["N", 0.8376, 0.0044, 0.5339], ["N", 0.6658, 0.1671, 0.5306], ["N", 0.8232, 0.4906, 0.5351], ["N", 0.9983, 0.8293, 0.5325], ["N", 0.0018, 0.3307, 0.5338], ["Ga", 0.1635, 0.6662, 0.4942], ["Ga", 0.3297, 0.9995, 0.4935], ["Ga", 0.1677, 0.1675, 0.4958], ["Ga", 0.3327, 0.4963, 0.4948], ["Ga", 0.502, 0.8328, 0.4934], ["Ga", 0.5, 0.3353, 0.4934], ["Ga", 0.6682, 0.6672, 0.4952], ["Ga", 0.8347, 0.0012, 0.4958], ["Ga", 0.6701, 0.1696, 0.4932], ["Ga", 0.832, 0.4994, 0.4961], ["Ga", 0.9986, 0.8326, 0.4951], ["Ga", 0.001, 0.333, 0.496], ["N", 0.0, 0.5, 0.4821], ["N", 0.1667, 0.8333, 0.4821], ["N", 0.0, 0.0, 0.4821], ["N", 0.1667, 0.3333, 0.4821], ["N", 0.3333, 0.6667, 0.4821], ["N", 0.3333, 0.1667, 0.4821], ["N", 0.5, 0.5, 0.4821], ["N", 0.6667, 0.8333, 0.4821], ["N", 0.5, 0.0, 0.4821], ["N", 0.6667, 0.3333, 0.4821], ["N", 0.8333, 0.6667, 0.4821], ["N", 0.8333, 0.1667, 0.4821], ["Ga", 0.0, 0.5, 0.4441], ["Ga", 0.1667, 0.8333, 0.4441], ["Ga", 0.0, 0.0, 0.4441], ["Ga", 0.1667, 0.3333, 0.4441], ["Ga", 0.3333, 0.6667, 0.4441], ["Ga", 0.3333, 0.1667, 0.4441], ["Ga", 0.5, 0.5, 0.4441], ["Ga", 0.6667, 0.8333, 0.4441], ["Ga", 0.5, 0.0, 0.4441], ["Ga", 0.6667, 0.3333, 0.4441], ["Ga", 0.8333, 0.6667, 0.4441], ["Ga", 0.8333, 0.1667, 0.4441], ["N", 0.1667, 0.6667, 0.4316], ["N", 0.3333, 1.0, 0.4316], ["N", 0.1667, 0.1667, 0.4316], ["N", 0.3333, 0.5, 0.4316], ["N", 0.5, 0.8333, 0.4316], ["N", 0.5, 0.3333, 0.4316], ["N", 0.6667, 0.6667, 0.4316], ["N", 0.8333, 1.0, 0.4316], ["N", 0.6667, 0.1667, 0.4316], ["N", 0.8333, 0.5, 0.4316], ["N", 0.0, 0.8333, 0.4316], ["N", 1.0, 0.3333, 0.4316], ["Ga", 0.1667, 0.6667, 0.3936], ["Ga", 0.3333, 1.0, 0.3936], ["Ga", 0.1667, 0.1667, 0.3936], ["Ga", 0.3333, 0.5, 0.3936], ["Ga", 0.5, 0.8333, 0.3936], ["Ga", 0.5, 0.3333, 0.3936], ["Ga", 0.6667, 0.6667, 0.3936], ["Ga", 0.8333, 1.0, 0.3936], ["Ga", 0.6667, 0.1667, 0.3936], ["Ga", 0.8333, 0.5, 0.3936], ["Ga", 0.0, 0.8333, 0.3936], ["Ga", 1.0, 0.3333, 0.3936], ["N", 0.0, 0.5, 0.3812], ["N", 0.1667, 0.8333, 0.3812], ["N", 0.0, 0.0, 0.3812], ["N", 0.1667, 0.3333, 0.3812], ["N", 0.3333, 0.6667, 0.3812], ["N", 0.3333, 0.1667, 0.3812], ["N", 0.5, 0.5, 0.3812], ["N", 0.6667, 0.8333, 0.3812], ["N", 0.5, 0.0, 0.3812], ["N", 0.6667, 0.3333, 0.3812], ["N", 0.8333, 0.6667, 0.3812], ["N", 0.8333, 0.1667, 0.3812], ["Ga", 0.0, 0.5, 0.3432], ["Ga", 0.1667, 0.8333, 0.3432], ["Ga", 0.0, 0.0, 0.3432], ["Ga", 0.1667, 0.3333, 0.3432], ["Ga", 0.3333, 0.6667, 0.3432], ["Ga", 0.3333, 0.1667, 0.3432], ["Ga", 0.5, 0.5, 0.3432], ["Ga", 0.6667, 0.8333, 0.3432], ["Ga", 0.5, 0.0, 0.3432], ["Ga", 0.6667, 0.3333, 0.3432], ["Ga", 0.8333, 0.6667, 0.3432], ["Ga", 0.8333, 0.1667, 0.3432], ["N", 0.1667, 0.6667, 0.3308], ["N", 0.3333, 1.0, 0.3308], ["N", 0.1667, 0.1667, 0.3308], ["N", 0.3333, 0.5, 0.3308], ["N", 0.5, 0.8333, 0.3308], ["N", 0.5, 0.3333, 0.3308], ["N", 0.6667, 0.6667, 0.3308], ["N", 0.8333, 1.0, 0.3308], ["N", 0.6667, 0.1667, 0.3308], ["N", 0.8333, 0.5, 0.3308], ["N", 0.0, 0.8333, 0.3308], ["N", 1.0, 0.3333, 0.3308], ["H", 0.3333, 1.0, 0.3109], ["H", 0.1667, 0.1667, 0.3109], ["H", 0.3333, 0.5, 0.3109], ["H", 0.5, 0.8333, 0.3109], ["H", 0.6667, 0.6667, 0.3109], ["H", 0.6667, 0.1667, 0.3109], ["H", 0.8333, 0.5, 0.3109], ["H", 0.0, 0.8333, 0.3109], ["H", 1.0, 0.3333, 0.3109], ["Ga", 0.0019, 0.5041, 0.9994], ["Ga", 0.1685, 0.8318, 0.999], ["Ga", 0.9958, 0.9962, 0.9996], ["Ga", 0.1676, 0.3336, 0.0101], ["Ga", 0.3307, 0.6634, 0.9984], ["Ga", 0.3363, 0.1697, 0.9973], ["Ga", 0.5052, 0.4971, 0.998], ["Ga", 0.6673, 0.835, 0.9988], ["Ga", 0.5011, 0.9994, 0.9958], ["Ga", 0.6641, 0.3305, 0.998], ["Ga", 0.8338, 0.6665, 0.0107], ["Ga", 0.8359, 0.1653, 0.9986], ["N", 0.1678, 0.6664, 0.0129], ["N", 0.3351, 0.002, 0.0107], ["N", 0.1655, 0.1632, 0.0124], ["N", 0.3395, 0.5002, 0.0126], ["N", 0.4982, 0.8315, 0.011], ["N", 0.5005, 0.332, 0.0124], ["N", 0.6651, 0.6667, 0.013], ["N", 0.833, 0.9994, 0.0129], ["N", 0.6685, 0.1657, 0.0109], ["N", 0.832, 0.4968, 0.013], ["N", 0.0031, 0.8345, 0.0135], ["N", 0.9999, 0.3361, 0.013], ["Ga", 0.1673, 0.6671, 0.05], ["Ga", 0.3351, 0.0008, 0.0489], ["Ga", 0.1673, 0.163, 0.0508], ["Ga", 0.3377, 0.504, 0.0509], ["Ga", 0.4996, 0.8344, 0.049], ["Ga", 0.5, 0.3329, 0.0496], ["Ga", 0.6629, 0.6671, 0.0511], ["Ga", 0.8328, 0.9999, 0.0501], ["Ga", 0.6658, 0.1655, 0.049], ["Ga", 0.8325, 0.4956, 0.0511], ["Ga", 0.0041, 0.8366, 0.0514], ["Ga", 0.9964, 0.3332, 0.0511], ["N", 0.0, 0.5, 0.0629], ["N", 0.1667, 0.8333, 0.0629], ["N", 0.0, 0.0, 0.0629], ["N", 0.1667, 0.3333, 0.0629], ["N", 0.3333, 0.6667, 0.0629], ["N", 0.3333, 0.1667, 0.0629], ["N", 0.5, 0.5, 0.0629], ["N", 0.6667, 0.8333, 0.0629], ["N", 0.5, 0.0, 0.0629], ["N", 0.6667, 0.3333, 0.0629], ["N", 0.8333, 0.6667, 0.0629], ["N", 0.8333, 0.1667, 0.0629], ["Ga", 0.0, 0.5, 0.1009], ["Ga", 0.1667, 0.8333, 0.1009], ["Ga", 0.0, 0.0, 0.1009], ["Ga", 0.1667, 0.3333, 0.1009], ["Ga", 0.3333, 0.6667, 0.1009], ["Ga", 0.3333, 0.1667, 0.1009], ["Ga", 0.5, 0.5, 0.1009], ["Ga", 0.6667, 0.8333, 0.1009], ["Ga", 0.5, 0.0, 0.1009], ["Ga", 0.6667, 0.3333, 0.1009], ["Ga", 0.8333, 0.6667, 0.1009], ["Ga", 0.8333, 0.1667, 0.1009], ["N", 0.1667, 0.6667, 0.1133], ["N", 0.3333, 1.0, 0.1133], ["N", 0.1667, 0.1667, 0.1133], ["N", 0.3333, 0.5, 0.1133], ["N", 0.5, 0.8333, 0.1133], ["N", 0.5, 0.3333, 0.1133], ["N", 0.6667, 0.6667, 0.1133], ["N", 0.8333, 1.0, 0.1133], ["N", 0.6667, 0.1667, 0.1133], ["N", 0.8333, 0.5, 0.1133], ["N", 0.0, 0.8333, 0.1133], ["N", 1.0, 0.3333, 0.1133], ["Ga", 0.1667, 0.6667, 0.1513], ["Ga", 0.3333, 1.0, 0.1513], ["Ga", 0.1667, 0.1667, 0.1513], ["Ga", 0.3333, 0.5, 0.1513], ["Ga", 0.5, 0.8333, 0.1513], ["Ga", 0.5, 0.3333, 0.1513], ["Ga", 0.6667, 0.6667, 0.1513], ["Ga", 0.8333, 1.0, 0.1513], ["Ga", 0.6667, 0.1667, 0.1513], ["Ga", 0.8333, 0.5, 0.1513], ["Ga", 0.0, 0.8333, 0.1513], ["Ga", 1.0, 0.3333, 0.1513], ["N", 0.0, 0.5, 0.1638], ["N", 0.1667, 0.8333, 0.1638], ["N", 0.0, 0.0, 0.1638], ["N", 0.1667, 0.3333, 0.1638], ["N", 0.3333, 0.6667, 0.1638], ["N", 0.3333, 0.1667, 0.1638], ["N", 0.5, 0.5, 0.1638], ["N", 0.6667, 0.8333, 0.1638], ["N", 0.5, 0.0, 0.1638], ["N", 0.6667, 0.3333, 0.1638], ["N", 0.8333, 0.6667, 0.1638], ["N", 0.8333, 0.1667, 0.1638], ["Ga", 0.0, 0.5, 0.2018], ["Ga", 0.1667, 0.8333, 0.2018], ["Ga", 0.0, 0.0, 0.2018], ["Ga", 0.1667, 0.3333, 0.2018], ["Ga", 0.3333, 0.6667, 0.2018], ["Ga", 0.3333, 0.1667, 0.2018], ["Ga", 0.5, 0.5, 0.2018], ["Ga", 0.6667, 0.8333, 0.2018], ["Ga", 0.5, 0.0, 0.2018], ["Ga", 0.6667, 0.3333, 0.2018], ["Ga", 0.8333, 0.6667, 0.2018], ["Ga", 0.8333, 0.1667, 0.2018], ["N", 0.1667, 0.6667, 0.2142], ["N", 0.3333, 1.0, 0.2142], ["N", 0.1667, 0.1667, 0.2142], ["N", 0.3333, 0.5, 0.2142], ["N", 0.5, 0.8333, 0.2142], ["N", 0.5, 0.3333, 0.2142], ["N", 0.6667, 0.6667, 0.2142], ["N", 0.8333, 1.0, 0.2142], ["N", 0.6667, 0.1667, 0.2142], ["N", 0.8333, 0.5, 0.2142], ["N", 0.0, 0.8333, 0.2142], ["N", 1.0, 0.3333, 0.2142], ["H", 0.3333, 1.0, 0.234], ["H", 0.1667, 0.1667, 0.234], ["H", 0.3333, 0.5, 0.234], ["H", 0.5, 0.8333, 0.234], ["H", 0.6667, 0.6667, 0.234], ["H", 0.6667, 0.1667, 0.234], ["H", 0.8333, 0.5, 0.234], ["H", 0.0, 0.8333, 0.234], ["H", 1.0, 0.3333, 0.234], ["O", 0.9523, 0.1633, 0.6633], ["Ba", 0.8991, 0.5653, 0.6814], ["O", 0.3313, 0.0557, 0.743], ["Ba", 0.8825, 0.0335, 0.8764], ["O", 0.5245, 0.52, 0.5807], ["O", 0.5054, 0.8193, 0.8144], ["O", 0.1815, 0.0063, 0.6292], ["Ba", 0.5572, 0.035, 0.7853], ["O", 0.8722, 0.8982, 0.7637], ["Zr", 0.1535, 0.6536, 0.9401], ["O", 0.8403, 0.6779, 0.5832], ["O", 0.8111, 0.5751, 0.7944], ["O", 0.8539, 0.8359, 0.6233], ["O", 0.5894, 0.827, 0.6906], ["Ba", 0.535, 0.9681, 0.6], ["O", 0.4764, 0.1569, 0.916], ["O", 0.0155, 0.1334, 0.9194], ["O", 0.3756, 0.3876, 0.9175], ["Ba", 0.9464, 0.2609, 0.8205], ["Zr", 0.4668, 0.8164, 0.6606], ["O", 0.9887, 0.9753, 0.9648], ["O", 0.0506, 0.4998, 0.8472], ["O", 0.1272, 0.4905, 0.9175], ["Ba", 0.1663, 0.5707, 0.62], ["O", 0.7547, 0.4319, 0.8373], ["O", 0.74, 0.6541, 0.6984], ["Ba", 0.7376, 0.757, 0.8054], ["O", 0.6484, 0.8265, 0.5814], ["Zr", 0.9539, 0.5751, 0.8225], ["Zr", 0.5545, 0.853, 0.8516], ["O", 0.8775, 0.1715, 0.9644], ["O", 0.0718, 0.151, 0.7291], ["Zr", 0.5035, 0.9919, 0.9216], ["O", 0.705, 0.037, 0.9178], ["O", 0.7125, 0.0694, 0.8441], ["O", 0.1743, 0.8343, 0.5808], ["Zr", 0.6615, 0.6832, 0.6083], ["Zr", 0.9635, 0.1037, 0.7615], ["Ba", 0.8749, 0.4343, 0.7559], ["O", 0.6333, 0.0396, 0.6457], ["O", 0.0286, 0.9956, 0.5806], ["Zr", 0.6111, 0.3968, 0.8049], ["O", 0.7028, 0.7976, 0.8555], ["Ba", 0.3068, 0.5727, 0.8109], ["O", 0.7752, 0.2675, 0.696], ["O", 0.5276, 0.5068, 0.963], ["O", 0.4645, 0.2166, 0.8241], ["O", 0.3129, 0.6169, 0.6688], ["Ba", 0.8359, 0.6637, 0.9498], ["Ba", 0.0943, 0.8982, 0.7313], ["O", 0.6643, 0.348, 0.9632], ["Ba", 0.3752, 0.2979, 0.6066], ["Ba", 0.8559, 0.8903, 0.6718], ["O", 0.0478, 0.7193, 0.634], ["Ba", 0.1715, 0.33, 0.9496], ["O", 0.6067, 0.3016, 0.7727], ["Zr", 0.8436, 0.9957, 0.9406], ["O", 0.9886, 0.5078, 0.9644], ["O", 0.3373, 0.8305, 0.6317], ["Ba", 0.1957, 0.078, 0.8225], ["O", 0.0723, 0.8521, 0.683], ["O", 0.3828, 0.6554, 0.8593], ["Ba", 0.2237, 0.4035, 0.8793], ["O", 0.6806, 0.4679, 0.9151], ["Zr", 0.2071, 0.8818, 0.6544], ["O", 0.2962, 0.6189, 0.9643], ["Zr", 0.7986, 0.2044, 0.6622], ["O", 0.8175, 0.8338, 0.9165], ["O", 0.1819, 0.3267, 0.5846], ["O", 0.6139, 0.5069, 0.6292], ["Zr", 0.5076, 0.3414, 0.9364], ["O", 0.0981, 0.1922, 0.8491], ["Ba", 0.5111, 0.5422, 0.6755], ["O", 0.8882, 0.3793, 0.6419], ["O", 0.1427, 0.8077, 0.9645], ["O", 0.5159, 0.8764, 0.7482], ["O", 0.1154, 0.1865, 0.7874], ["O", 0.4978, 0.2083, 0.5713], ["Ba", 0.4988, 0.6692, 0.93], ["O", 0.5119, 0.5038, 0.798], ["Ba", 0.5935, 0.2053, 0.8638], ["Ba", 0.3534, 0.2928, 0.7534], ["O", 0.3321, 0.1993, 0.9626], ["O", 0.5546, 0.7366, 0.6333], ["O", 0.0083, 0.5037, 0.5819], ["O", 0.3712, 0.4875, 0.7214], ["O", 0.4774, 0.9424, 0.8788], ["Ba", 0.8327, 0.3265, 0.9305], ["O", 0.3345, 0.8001, 0.9219], ["O", 0.0472, 0.5525, 0.7186], ["O", 0.0309, 0.699, 0.9156], ["O", 0.6865, 0.834, 0.9639], ["O", 0.0239, 0.762, 0.8395], ["Ba", 0.1083, 0.3574, 0.6999], ["O", 0.5064, 0.0002, 0.9608], ["O", 0.8411, 0.1813, 0.771], ["O", 0.052, 0.5304, 0.7941], ["Ba", 0.5342, 0.0651, 0.717], ["Ba", 0.1698, 0.9934, 0.9309], ["Ba", 0.778, 0.4203, 0.6031], ["O", 0.3637, 0.9078, 0.6814], ["Ba", 0.8071, 0.6549, 0.8797], ["O", 0.7831, 0.169, 0.5809], ["Ba", 0.9487, 0.1266, 0.6089], ["Ba", 0.6349, 0.7337, 0.7353], ["Zr", 0.0276, 0.842, 0.6045], ["Ba", 0.3085, 0.6942, 0.7199], ["Ba", 0.2008, 0.7274, 0.8748]]}, "definitions": "The barrier for holes is the channel's valence edge less the insulator's, and that for electrons is the insulator's conduction edge less the channel's. By our own rule, the glass's valence edge passes over one filled level for every 20 anions, which in oxides usually puts it 0.2 to 0.7 eV under the highest, and with nitrogen can put it further. Its conduction edge passes over up to as many empty levels that are spread over fewer than ten atoms.", "run_times": ["r²SCAN and HSE06 on the channel's crystal (4 atoms): 11 s on 16 vCPUs (Intel Xeon).", "melt, quench and vibrations of the glass with PET-MAD, 6 runs (92 atoms): 1,248 to 2,220 s each on 4 vCPUs (AMD EPYC, Intel Xeon).", "r²SCAN relaxation of the glass in the DFT code, 6 runs (92 atoms): 288 to 543 s each on 16 vCPUs (AMD EPYC, Intel Xeon).", "levels of the glass in the DFT code, once with HSE06 and twice with dielectric-dependent PBE0, 6 runs (92 atoms): 293 to 688 s each on 16 vCPUs (AMD EPYC, Intel Xeon).", "melt and quench of the insulator on the channel with PET-MAD, 10 runs (276 atoms): 887 to 1,829 s each on 16 vCPUs (AMD EPYC, Intel Xeon).", "r²SCAN relaxation of the stack in the DFT code, 10 runs (366 atoms): 358 to 1,946 s each on 16 vCPUs (AMD EPYC, Intel Xeon)."]}